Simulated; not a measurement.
{"formula": "C15H13Cl3LuN3O", "space_group": "P-1", "property": "electric field gradients and quadrupole couplings", "method": {"name": "r²SCAN+rVV10", "program": "dft", "known_error": "In our tests on 74 crystals, 83 quadrupole couplings of various elements lay typically 10% from the measured ones, and within 25% four times in five, though small ones can be far off."}, "notes": ["The gradients are for atoms at rest. Vzz is the tensor's principal value of largest size. A coupling is the size of eQVzz/h, for the isotope's tabulated quadrupole moment Q (Stone, IAEA, INDC(NDS)-0833, 2021). A site's number counts its element's sites in the structure's order.", "Spin–orbit coupling is left out, which can move the gradients at and beside Lu. In our tests it moved some heavy elements' by next to nothing, and Bi's in Bi₂Se₃ by over half.", "Our tests had no ²H, and no ¹⁴N in a molecule. Where water or a CH₃, NH₃ or NH₄ group turns, a measured coupling is an average, and can be far smaller.", "The remaining notes are on the crystal's structure and ground state.", "In a crystal of molecules, the gap in r²SCAN+rVV10 was typically 35 to 45% narrower than by G₀W₀ in our tests."], "caution": "Some of these results are doubtful; see the notes after them.", "values": {"sites": {"N1": {"Vzz_1e21_V_per_m2": -7.18, "asymmetry": 0.11, "isotope": "14N", "quadrupole_coupling_size_MHz": 3.55, "highest_NQR_line_MHz": 2.76}, "N2": {"Vzz_1e21_V_per_m2": -7.22, "asymmetry": 0.04, "isotope": "14N", "quadrupole_coupling_size_MHz": 3.57, "highest_NQR_line_MHz": 2.71}, "N3": {"Vzz_1e21_V_per_m2": -7.37, "asymmetry": 0.13, "isotope": "14N", "quadrupole_coupling_size_MHz": 3.64, "highest_NQR_line_MHz": 2.85}, "H1": {"Vzz_1e21_V_per_m2": 2.78, "asymmetry": 0.05, "isotope": "2H", "quadrupole_coupling_size_MHz": 0.192, "highest_NQR_line_MHz": 0.147}, "H2": {"Vzz_1e21_V_per_m2": 2.86, "asymmetry": 0.03, "isotope": "2H", "quadrupole_coupling_size_MHz": 0.198, "highest_NQR_line_MHz": 0.15}, "H3": {"Vzz_1e21_V_per_m2": 2.79, "asymmetry": 0.08, "isotope": "2H", "quadrupole_coupling_size_MHz": 0.193, "highest_NQR_line_MHz": 0.148}, "H4": {"Vzz_1e21_V_per_m2": 2.83, "asymmetry": 0.07, "isotope": "2H", "quadrupole_coupling_size_MHz": 0.196, "highest_NQR_line_MHz": 0.15}, "H5": {"Vzz_1e21_V_per_m2": 3.67, "asymmetry": 0.12, "isotope": "2H", "quadrupole_coupling_size_MHz": 0.254, "highest_NQR_line_MHz": 0.198}, "H6": {"Vzz_1e21_V_per_m2": 2.78, "asymmetry": 0.07, "isotope": "2H", "quadrupole_coupling_size_MHz": 0.192, "highest_NQR_line_MHz": 0.147}, "H7": {"Vzz_1e21_V_per_m2": 2.83, "asymmetry": 0.06, "isotope": "2H", "quadrupole_coupling_size_MHz": 0.196, "highest_NQR_line_MHz": 0.15}, "H8": {"Vzz_1e21_V_per_m2": 3.42, "asymmetry": 0.14, "isotope": "2H", "quadrupole_coupling_size_MHz": 0.236, "highest_NQR_line_MHz": 0.185}, "H9": {"Vzz_1e21_V_per_m2": 2.82, "asymmetry": 0.07, "isotope": "2H", "quadrupole_coupling_size_MHz": 0.195, "highest_NQR_line_MHz": 0.149}, "H10": {"Vzz_1e21_V_per_m2": 2.76, "asymmetry": 0.06, "isotope": "2H", "quadrupole_coupling_size_MHz": 0.191, "highest_NQR_line_MHz": 0.146}, "H11": {"Vzz_1e21_V_per_m2": 2.72, "asymmetry": 0.04, "isotope": "2H", "quadrupole_coupling_size_MHz": 0.188, "highest_NQR_line_MHz": 0.143}, "H12": {"Vzz_1e21_V_per_m2": 2.71, "asymmetry": 0.07, "isotope": "2H", "quadrupole_coupling_size_MHz": 0.188, "highest_NQR_line_MHz": 0.144}, "H13": {"Vzz_1e21_V_per_m2": 2.88, "asymmetry": 0.04, "isotope": "2H", "quadrupole_coupling_size_MHz": 0.199, "highest_NQR_line_MHz": 0.151}, "Lu": {"Vzz_1e21_V_per_m2": 5.43, "asymmetry": 0.64, "isotope": "175Lu", "quadrupole_coupling_size_MHz": 458, "highest_NQR_line_MHz": 93.9}, "C1": {"Vzz_1e21_V_per_m2": 2.61, "asymmetry": 0.83}, "C2": {"Vzz_1e21_V_per_m2": 4.01, "asymmetry": 0.04}, "C3": {"Vzz_1e21_V_per_m2": 3.17, "asymmetry": 0.2}, "C4": {"Vzz_1e21_V_per_m2": 2.35, "asymmetry": 0.87}, "C5": {"Vzz_1e21_V_per_m2": 3.6, "asymmetry": 0.85}, "C6": {"Vzz_1e21_V_per_m2": 3.19, "asymmetry": 0.17}, "C7": {"Vzz_1e21_V_per_m2": 3.12, "asymmetry": 0.19}, "C8": {"Vzz_1e21_V_per_m2": 3.35, "asymmetry": 0.05}, "C9": {"Vzz_1e21_V_per_m2": 2.51, "asymmetry": 0.86}, "C10": {"Vzz_1e21_V_per_m2": 4.23, "asymmetry": 0.08}, "C11": {"Vzz_1e21_V_per_m2": 2.4, "asymmetry": 0.85}, "C12": {"Vzz_1e21_V_per_m2": 3.15, "asymmetry": 0.18}, "C13": {"Vzz_1e21_V_per_m2": 3.3, "asymmetry": 0.04}, "C14": {"Vzz_1e21_V_per_m2": 3.4, "asymmetry": 0.87}, "C15": {"Vzz_1e21_V_per_m2": 3.96, "asymmetry": 0.07}, "O": {"Vzz_1e21_V_per_m2": -14.5, "asymmetry": 0.63, "isotope": "17O", "quadrupole_coupling_size_MHz": 9.0, "highest_NQR_line_MHz": 2.53}, "Cl1": {"Vzz_1e21_V_per_m2": 3.2, "asymmetry": 0.06, "Vzz_axis": "towards a neighbouring Lu", "isotope": "35Cl", "quadrupole_coupling_size_MHz": 6.32, "highest_NQR_line_MHz": 3.16}, "Cl2": {"Vzz_1e21_V_per_m2": 4.66, "asymmetry": 0.83, "Vzz_axis": "at 76° to the line to its nearest atom, an H", "isotope": "35Cl", "quadrupole_coupling_size_MHz": 9.2, "highest_NQR_line_MHz": 5.1}, "Cl3": {"Vzz_1e21_V_per_m2": 3.07, "asymmetry": 0.67, "Vzz_axis": "at 82° to the line to its nearest atom, an H", "isotope": "35Cl", "quadrupole_coupling_size_MHz": 6.06, "highest_NQR_line_MHz": 3.25}}}, "structure": {"cell": {"a": 7.339, "b": 9.908, "c": 12.039, "alpha": 70.16, "beta": 83.58, "gamma": 73.43}, "sites": [["N", "2i", 0.0187, 0.2971, 0.3985], ["N", "2i", 0.139, 0.4313, 0.1824], ["N", "2i", 0.395, 0.2474, 0.0847], ["H", "2i", 0.002, 0.8946, 0.4679], ["H", "2i", 0.0114, 0.1438, 0.9709], ["H", "2i", 0.1173, 0.2536, 0.7652], ["H", "2i", 0.1889, 0.6932, 0.9234], ["H", "2i", 0.3603, 0.9171, 0.5093], ["H", "2i", 0.2446, 0.3551, 0.6211], ["H", "2i", 0.2482, 0.7715, 0.354], ["H", "2i", 0.3122, 0.0532, 0.5514], ["H", "2i", 0.3151, 0.5504, 0.84], ["H", "2i", 0.3417, 0.8915, 0.1192], ["H", "2i", 0.3685, 0.489, 0.4312], ["H", "2i", 0.4307, 0.959, 0.9052], ["H", "2i", 0.4759, 0.6281, 0.2488], ["Lu", "2i", 0.2804, 0.1721, 0.2918], ["C", "2i", 0.0241, 0.5208, 0.2388], ["C", "2i", 0.0304, 0.737, 0.0728], ["C", "2i", 0.0287, 0.3247, 0.8125], ["C", "2i", 0.0505, 0.5536, 0.645], ["C", "2i", 0.0562, 0.7751, 0.4998], ["C", "2i", 0.1435, 0.6449, 0.0132], ["C", "2i", 0.1903, 0.4747, 0.5854], ["C", "2i", 0.1954, 0.7043, 0.4354], ["C", "2i", 0.1985, 0.4922, 0.0716], ["C", "2i", 0.2622, 0.5509, 0.4785], ["C", "2i", 0.3254, 0.3891, 0.0149], ["C", "2i", 0.371, 0.4365, 0.8949], ["C", "2i", 0.4372, 0.8093, 0.084], ["C", "2i", 0.4872, 0.8479, 0.965], ["C", "2i", 0.4895, 0.3359, 0.8447], ["O", "2i", 0.2925, 0.0225, 0.485], ["Cl", "2i", 0.0486, 0.0679, 0.2282], ["Cl", "2i", 0.4403, 0.075, 0.6945], ["Cl", "2i", 0.4841, 0.7114, 0.655]], "relaxed_in": "r²SCAN+rVV10", "starting_structure": "a measured one from the Crystallography Open Database"}, "ground_state": {"method": "r²SCAN+rVV10", "program": "dft", "energy_above_hull_meV_per_atom": 193, "magnetic_order": "none"}, "notes_on_the_results": {"notes": ["By Löwdin's projections, Cl1's p orbital along the axis of Vzz holds 1.82 electrons, and the two across it 1.88 each on average; Cl2's p orbital along the axis of Vzz holds 1.82 electrons, and the two across it 1.89 each on average; Cl3's p orbital along the axis of Vzz holds 1.83 electrons, and the two across it 1.88 each on average. These counts move charge from anions to cations, so they compare only between sites with like neighbours, and to about 0.03 electron. In our tests an imbalance of under 0.2 electron followed the gradient poorly.", "Where the asymmetry is near 1, Vzz's sign and axis say little."]}, "run_times": {"this_property": ["r²SCAN+rVV10 single point with electric field gradients (72 atoms, 60 k-points): 59 s on 16 vCPUs (Intel Xeon).", "r²SCAN+rVV10 single point (72 atoms, 60 k-points): 97 s on 16 vCPUs (Intel Xeon).", "Together these used 42 vCPU-minutes."]}}